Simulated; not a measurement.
{"series": "Guests put into the same voids of amorphous TiN, in which only the guest changes", "guest": "Mg", "host": "amorphous TiN", "what": "One extra Mg atom, put in turn into each cell's roomiest void and the roomiest that lies 4.5 Å or more from that, and the lowest way that was found out of the place in which it comes to rest. That can be the site of a host atom, which it has pushed away. These are single hops, often uphill or with neighbours moving too, and not a path across the film.", "method": "Plane-wave PAW DFT in our DFT code, in neutral cells at the host's own lattice, with a Gaussian smearing of 0.1 eV and no vibrational terms. r²SCAN relaxed the atoms to about 0.025 eV/Å, and ran climbing-image elastic bands to 0.06, at the one k-point (¼, ¼, ¼) and without the program's default test that a top has only one unstable direction. Its energies are single points with a search for lower electronic states, on a shifted 2×2×2 mesh, with a smooth cutoff centred on 510 eV, and are extrapolated to no smearing. PBEsol and RPBE have the same structures, scaled to the host's volume in that functional, with no relaxation or search of their own, so a very low barrier can come out negative. They start from r²SCAN's state, or for a foreign guest from V to Ni afresh, with a moment on it.", "search": "The learned potential PET-MAD-S 1.6 let the guest fall, up to six times, to any lower state that it found within 2 Å or behind a barrier under 0.3 eV. It then pulled it in up to 16 directions until it rested in a well 2 Å or more away, and relaxed up to six of those paths. r²SCAN ran up to four of the lowest. From r²SCAN's start, another learned potential then made bands to up to 32 points around the guest, and r²SCAN ran up to three of the lowest. Where r²SCAN met a lower start, both searches proposed again from there, for up to six rounds in all. r²SCAN's lowest band from the last start that moves the guest 1.8 Å or more is given, with any that ends in a well preferred.", "definitions": "The solution energy is the cell's with the guest, less the host's and that of an atom of the guest's element. Where the host relaxed to a lower state once the guest was taken out, that state is the reference (host_settled_by_eV). The barrier is the path's top over its start, and the top over the element is the sum of those two. Any settling of the glass along the path counts in its top and end. Where the guest's resting place includes the chief moves of a still lower state, which the same cell reached once a guest was taken out in another run, that one is the reference (host_settled_in_another_run_by_eV). An element's reference is its crystal, relaxed in each functional: hexagonal close-packed Mg. A rate is (kT/h) exp(−barrier/kT), with that prefactor assumed, for a guest that is already at the start. It ignores the hop back, and so is no rate of diffusion. Neighbours lie within 0.45 Å of the sum of the two covalent radii. Charges and volumes are Bader's, and are null where the program warned of unstable basins at or beside the guest, and for Be, whose charges proved erratic. Moments are Hirshfeld's, and in a host that is otherwise no magnet a small one on the cell alone may be an artefact. atoms_near lists those within 3.6 Å of the guest, by their x, y and z from it in Å. band is at the one k-point, and gives each image's distance of the guest from its start in Å, and its energy in eV. Of the other bands, an unfinished one was usually stopped as too high, so its top is no saddle, and one to no well ends under 0.05 eV below its top. band's_warnings are the program's own codes. estimated_change_at_a_relaxed_volume_eV comes from the pressures and the bulk modulus, and isn't included in any value.", "lab_check": "This missed its check. It rests on three loose measurements of Cu's activation energy, with a mark of 25% on average. The last probably includes the energy of solution, and our mean top over the element is 58% under it. We found no value that we could use for amorphous Ta–N, Ta–Si–N, Ti–Si–N, W–N or a carbide. In 32 scored cases in metallic glasses the same barrier was on average 53% off, and too low in all. So these single hops' barriers and rates shouldn't be taken for those of long-range diffusion. No solution energy was checked.", "known_errors": "Sites differ, so in nitrides and carbides a case's mean solution energy has a standard error of about 0.24 eV (34% of its typical size), and its mean barrier one of 0.23 eV (18%). In other hosts those are 0.16 eV (26%) and 0.18 eV (16%). A missed path leaves a barrier too high, and a missed site leaves a solution energy too high and usually its barrier too low. A settling of the glass that no run exposed counts as binding, and leaves a solution energy too low. The later rounds of the search lowered the first round's top by over 0.1 eV in 161 of 791 voids. In 5% of hops the motion across the top is chiefly the host's, so the barrier of the guest's own step may differ. In 15 cases, a search twice as hard from another seed moved 90 solution energies by a mean of 0.24 eV (31% of their mean size): 22 down and 14 up by over 0.1 eV, and at worst by 2.0. It moved 88 barriers by a mean of 0.29 eV (22% of their mean size): 22 down and 24 up by over 0.1 eV, and at worst by 2.5. It moved those 15 cases' mean barriers by a mean of 0.16 eV (12% of their mean size). Going from the one k-point to the mesh moved 1309 barriers of voids and vacancies by a mean of 0.05 eV (5% of their mean size), and a 3×3×3 mesh then moved 16 voids' barriers by a mean of 0.02 eV (1% of their mean size). VASP's r²SCAN, on the same structures, differed from 23 barriers by a mean of 0.005 eV (0.5% of their mean size). The test of a top's order left 13 voids' barriers unchanged, 12 of them in metallic glasses. Three more, in trial cells of nitrides, gave no comparison, as the repeat found a lower start. No larger cell was tried.", "the_host": {"cells": "2 periodic cells with no surface, chosen from four or five for a low energy and no strong Bragg peak, though so small a cell can be partly ordered or demixed. Learned potentials quenched them from the melt (PET-MAD-S 1.6 at about 700 and 2000 K/ps), with springs to keep hot anions from pairing. The learned PET-MAD-S 1.6 annealed each briefly and kept whichever of 340 or more local disturbances, swaps of unlike atoms among them, lowered it, and r²SCAN relaxed it to about zero stress. Such a glass can still settle further, and a deposited film can be more porous, less pure or crystalline.", "atoms_in_a_cell": {"N": 60, "Ti": 60}, "in_r²SCAN_without_spin": {"density_g_cm3": 4.77, "one_cell's_rough_bulk_modulus_GPa": 200, "states_at_the_Fermi_level_per_eV_and_atom": 0.4, "mean_Bader_charges_e": {"N": -1.73, "Ti": 1.73}}}, "over_the_voids": {"solution_energy_eV": {"count": 4, "mean": {"r²SCAN": 0.22, "PBEsol": -0.08, "RPBE": 0.36}, "r²SCAN's_range": [-0.34, 1.02], "r²SCAN's_standard_error": 0.33, "methods'_agreement_beyond_0.05_eV": {"on_each_member's_sign": {"agree": 4, "disagree": 0}, "on_each_pair's_order": {"agree": 5, "disagree": 0, "too_close_to_tell": 1}}}, "barrier_eV": {"count": 4, "mean": {"r²SCAN": 1.8, "PBEsol": 1.71, "RPBE": 1.61}, "r²SCAN's_range": [1.0, 2.14], "r²SCAN's_standard_error": 0.27, "methods'_agreement_beyond_0.05_eV": {"on_each_member's_sign": {"agree": 4, "disagree": 0}, "on_each_pair's_order": {"agree": 3, "disagree": 3}}}, "top_over_the_element_eV": {"count": 4, "mean": {"r²SCAN": 2.02, "PBEsol": 1.63, "RPBE": 1.97}, "r²SCAN's_range": [1.79], "r²SCAN's_standard_error": 0.16, "methods'_agreement_beyond_0.05_eV": {"on_each_member's_sign": {"agree": 4, "disagree": 0}, "on_each_pair's_order": {"agree": 5, "disagree": 1}}}}, "voids": [{"cell": 1, "solution_energy_eV": {"PBEsol": 0.25, "RPBE": 0.61}, "barrier_eV": {"PBEsol": 1.97, "RPBE": 1.84}, "top_over_the_element_eV": {"PBEsol": 2.23, "RPBE": 2.44}, "end_over_start_eV": {"PBEsol": 1.75, "RPBE": 1.64}, "barrier_in_VASP_on_the_same_structures_eV": {"r²SCAN": 1.99}, "log10_of_the_hop's_rate_per_s": {"100 °C": {"r²SCAN": -14.0, "PBEsol": -13.7, "RPBE": -11.9, "spread": 2.1}, "400 °C": {"r²SCAN": -1.7, "PBEsol": -1.6, "RPBE": -0.6, "spread": 1.1}}, "in_r²SCAN": {"start's_distance_from_the_void_Å": 0.8, "at_the_start": {"neighbours": {"N": {"count": 4, "shortest_Å": 2.01, "mean_Å": 2.12}, "Ti": {"count": 10, "shortest_Å": 2.5, "mean_Å": 2.99}}, "charge_e": 1.61, "volume_Å³": 5.0, "moment_μB": 0.0, "atoms_near": "N -0.22 -1.96 0.37; N 1.59 -0.09 -1.31; N -1.68 0.29 1.33; N -1.54 0.78 -1.42; Ti -1.33 2.10 0.32; Ti -1.78 -1.81 -0.97; Ti 1.23 -2.14 -1.19; Ti 1.66 2.11 -1.09; Ti 2.86 -0.41 0.39; Ti 1.49 1.60 2.04; Ti -1.40 -1.62 2.12; N -0.56 -1.77 -2.61; Ti 1.37 -2.50 1.69; Ti -3.31 0.42 -0.15; N 2.43 -0.26 2.32; N 2.98 1.59 0.51; Ti 0.87 -0.16 -3.32; N -0.26 3.33 -0.82; Ti -1.32 1.17 3.04; N -0.50 2.79 2.11"}, "host_atoms_displaced_over_1_Å_at_the_start": {}, "rise_in_the_cell's_pressure_on_insertion_GPa": 1.23, "estimated_change_at_a_relaxed_volume_eV": {"solution_energy": -0.03, "barrier": -0.05}, "at_the_top": {"neighbours": {"N": {"count": 3, "shortest_Å": 2.03, "mean_Å": 2.04}, "Ti": {"count": 8, "shortest_Å": 2.49, "mean_Å": 2.76}}, "charge_e": 1.54, "volume_Å³": 5.4, "moment_μB": 0.0}, "moving_most_across_the_top": "N, 2.0 Å from the guest", "at_the_end": {"neighbours": {"N": {"count": 3, "shortest_Å": 2.06, "mean_Å": 2.08}, "Ti": {"count": 9, "shortest_Å": 2.51, "mean_Å": 2.86}}, "charge_e": 1.49, "volume_Å³": 6.0, "moment_μB": 0.0}, "jump_Å": 3.12, "neighbours_left_behind": 10, "other_atoms_that_moved_over_1_Å": ["N 1.4"], "band": [[0.0, 0.0], [0.1, 0.07], [0.5, 0.45], [1.0, 0.89], [1.4, 1.28], [2.0, 1.54], [2.5, 1.89], [2.7, 2.05], [2.9, 1.92], [3.1, 1.86]], "other_bands'_tops_eV": ["4.28 (unfinished)", "4.48 (unfinished)", "4.63 (unfinished)"], "moved_with_spin": false, "rise_in_the_cell's_pressure_from_start_to_top_GPa": 0.76}}, {"cell": 1, "solution_energy_eV": {"r²SCAN": 1.02, "PBEsol": 0.75, "RPBE": 1.1}, "barrier_eV": {"r²SCAN": 1.0, "RPBE": 0.93}, "top_over_the_element_eV": {"r²SCAN": 2.02, "PBEsol": 1.61, "RPBE": 2.04}, "end_over_start_eV": {"r²SCAN": 0.93, "PBEsol": 0.96, "RPBE": 0.9}, "log10_of_the_hop's_rate_per_s": {"100 °C": {"r²SCAN": -0.6, "PBEsol": 1.3, "RPBE": 0.3, "spread": 1.9}, "400 °C": {"r²SCAN": 5.7, "PBEsol": 6.7, "RPBE": 6.2, "spread": 1.0}}, "in_r²SCAN": {"start's_distance_from_the_void_Å": 1.0, "at_the_start": {"neighbours": {"N": {"count": 6, "shortest_Å": 2.0, "mean_Å": 2.23}, "Ti": {"count": 8, "shortest_Å": 2.64, "mean_Å": 2.93}}, "charge_e": 1.7, "volume_Å³": 4.7, "moment_μB": 0.0}, "host_atoms_displaced_over_1_Å_at_the_start": {"Ti": 1}, "rise_in_the_cell's_pressure_on_insertion_GPa": 1.58, "estimated_change_at_a_relaxed_volume_eV": {"solution_energy": -0.05, "barrier": 0.02}, "at_the_top": {"neighbours": {"N": {"count": 4, "shortest_Å": 2.0, "mean_Å": 2.09}, "Ti": {"count": 7, "shortest_Å": 2.55, "mean_Å": 2.83}}, "charge_e": 1.67, "volume_Å³": 4.8, "moment_μB": 0.0}, "moving_most_across_the_top": "Ti, 2.8 Å from the guest", "at_the_end": {"neighbours": {"N": {"count": 4, "shortest_Å": 1.95, "mean_Å": 2.05}, "Ti": {"count": 7, "shortest_Å": 2.46, "mean_Å": 2.89}}, "charge_e": 1.67, "volume_Å³": 4.9, "moment_μB": 0.0}, "jump_Å": 2.5, "neighbours_left_behind": 9, "other_atoms_that_moved_over_1_Å": ["Ti 2.3", "Ti 1.1"], "band": [[0.0, 0.0], [0.0, 0.44], [0.1, 0.86], [0.1, 0.88], [0.2, 0.82], [0.5, 1.03], [0.9, 0.74], [1.4, 0.8], [1.9, 0.95], [2.5, 0.9]], "band's_warnings": ["neb_end_point"], "other_bands'_tops_eV": ["1.03", "1.37", "1.37", "1.37 (unfinished)", "1.38 (unfinished)"], "moved_with_spin": false, "rise_in_the_cell's_pressure_from_start_to_top_GPa": -0.4}}, {"cell": 2, "solution_energy_eV": {"r²SCAN": -0.34, "PBEsol": -0.66, "RPBE": -0.05}, "barrier_eV": {"r²SCAN": 2.14, "PBEsol": 2.14, "RPBE": 1.72}, "top_over_the_element_eV": {"r²SCAN": 1.79, "PBEsol": 1.48, "RPBE": 1.67}, "end_over_start_eV": {"r²SCAN": 1.28, "PBEsol": 1.29, "RPBE": 0.86}, "log10_of_the_hop's_rate_per_s": {"100 °C": {"r²SCAN": -16.0, "PBEsol": -16.0, "RPBE": -10.4, "spread": 5.6}, "400 °C": {"r²SCAN": -2.8, "PBEsol": -2.9, "RPBE": 0.2, "spread": 3.1}}, "in_r²SCAN": {"start's_distance_from_the_void_Å": 0.3, "at_the_start": {"neighbours": {"N": {"count": 4, "shortest_Å": 2.04, "mean_Å": 2.23}, "Ti": {"count": 10, "shortest_Å": 2.72, "mean_Å": 3.07}}, "charge_e": 1.68, "volume_Å³": 5.4, "moment_μB": 0.0}, "host_atoms_displaced_over_1_Å_at_the_start": {}, "rise_in_the_cell's_pressure_on_insertion_GPa": -0.06, "estimated_change_at_a_relaxed_volume_eV": {"solution_energy": 0.0, "barrier": -0.26}, "at_the_top": {"neighbours": {"N": {"count": 3, "shortest_Å": 1.98, "mean_Å": 2.02}, "Ti": {"count": 7, "shortest_Å": 2.54, "mean_Å": 2.95}}, "charge_e": 1.66, "volume_Å³": 5.4, "moment_μB": 0.0}, "moving_most_across_the_top": "the guest", "at_the_end": {"neighbours": {"N": {"count": 4, "shortest_Å": 2.1, "mean_Å": 2.13}, "Ti": {"count": 8, "shortest_Å": 2.67, "mean_Å": 2.91}}, "charge_e": 1.67, "volume_Å³": 5.0, "moment_μB": 0.0}, "jump_Å": 3.02, "neighbours_left_behind": 8, "other_atoms_that_moved_over_1_Å": ["Ti 1.3", "Ti 1.1"], "band": [[0.0, 0.0], [0.2, 0.0], [0.1, 0.9], [0.1, 0.87], [0.3, 0.58], [0.3, 1.0], [0.7, 1.31], [1.9, 2.22], [2.6, 1.97], [3.0, 1.81], [3.0, 1.38]], "other_bands'_tops_eV": ["4.38", "2.78 (to no well)", "3.07 (unfinished)", "7.07 (unfinished)"], "moved_with_spin": false, "rise_in_the_cell's_pressure_from_start_to_top_GPa": 3.68}}, {"cell": 2, "solution_energy_eV": {"r²SCAN": -0.31, "PBEsol": -0.67, "RPBE": -0.21}, "barrier_eV": {"r²SCAN": 2.1, "PBEsol": 1.87, "RPBE": 1.93}, "top_over_the_element_eV": {"r²SCAN": 1.79, "PBEsol": 1.2, "RPBE": 1.72}, "end_over_start_eV": {"r²SCAN": 2.05, "PBEsol": 1.84, "RPBE": 1.97}, "log10_of_the_hop's_rate_per_s": {"100 °C": {"r²SCAN": -15.4, "PBEsol": -12.3, "RPBE": -13.2, "spread": 3.1}, "400 °C": {"r²SCAN": -2.6, "PBEsol": -0.8, "RPBE": -1.3, "spread": 1.8}}, "host_settled_in_another_run_by_eV": {"r²SCAN": 0.33}, "in_r²SCAN": {"start's_distance_from_the_void_Å": 0.5, "at_the_start": {"neighbours": {"N": {"count": 6, "shortest_Å": 1.98, "mean_Å": 2.24}, "Ti": {"count": 10, "shortest_Å": 2.7, "mean_Å": 3.03}}, "charge_e": 1.7, "volume_Å³": 4.9, "moment_μB": 0.0, "atoms_near": "N 0.53 -1.83 0.54; N -0.57 1.83 -0.63; N 1.89 0.28 -1.14; N 1.11 1.10 1.68; N -1.12 -0.39 2.13; N -0.78 -1.12 -2.09; Ti -1.45 0.83 -2.12; Ti 1.33 -0.92 2.24; Ti 2.25 -1.58 -0.40; Ti 0.56 2.67 0.67; Ti -1.14 -2.22 1.36; Ti 2.81 1.03 0.61; Ti 0.97 -0.20 -3.06; Ti -0.37 1.28 3.02; Ti -2.24 2.51 0.20; Ti 1.87 2.22 -1.81; N -1.00 2.75 1.91; N 0.23 1.63 -3.20"}, "host_atoms_displaced_over_1_Å_at_the_start": {"N": 1, "Ti": 3}, "rise_in_the_cell's_pressure_on_insertion_GPa": 2.28, "estimated_change_at_a_relaxed_volume_eV": {"solution_energy": -0.2, "barrier": 0.09}, "at_the_top": {"neighbours": {"N": {"count": 5, "shortest_Å": 2.15, "mean_Å": 2.4}, "Ti": {"count": 9, "shortest_Å": 2.51, "mean_Å": 3.08}}, "charge_e": 1.68, "volume_Å³": 5.6, "moment_μB": 0.0}, "moving_most_across_the_top": "the guest", "at_the_end": {"neighbours": {"N": {"count": 5, "shortest_Å": 2.17, "mean_Å": 2.28}, "Ti": {"count": 8, "shortest_Å": 2.54, "mean_Å": 2.95}}, "charge_e": 1.67, "volume_Å³": 5.4, "moment_μB": 0.0}, "jump_Å": 2.17, "neighbours_left_behind": 11, "other_atoms_that_moved_over_1_Å": ["Ti 1.0"], "band": [[0.0, 0.0], [0.2, 0.14], [0.4, 0.48], [0.5, 0.79], [1.2, 1.59], [1.8, 2.09], [2.2, 2.01]], "other_bands'_tops_eV": ["2.20", "2.88 (unfinished)", "3.06 (unfinished)", "4.18 (unfinished)"], "proposed_paths_that_gave_no_band": 1, "moved_with_spin": false, "rise_in_the_cell's_pressure_from_start_to_top_GPa": -0.77}}], "run_times": ["a search for paths on the learned potential PET-MAD-S 1.6 (121 atoms): 1,812 s on 16 vCPUs (AMD EPYC).", "r²SCAN relaxations and elastic bands in our DFT code, for a guest in a void, 9 runs (121 atoms): 740 to 1,407 s each on 16 vCPUs (AMD EPYC 9755, Intel Xeon).", "searches for saddles and their ends with a learned potential, and not DFT, 5 runs (121 atoms): 34 to 49 s each on one shared H100.", "r²SCAN relaxations and elastic bands in our DFT code, for a guest in a void (121 atoms): 68 s on one H100.", "searches for lower electronic states, and single points in r²SCAN, PBEsol and RPBE, in our DFT code, 4 runs (121 atoms): 2,488 to 4,717 s each on 16 vCPUs (AMD EPYC, AMD EPYC 9755, Intel Xeon).", "a search for paths on the learned potential PET-MAD-S 1.6 (121 atoms): 1,522 s on 4 vCPUs (AMD EPYC).", "r²SCAN relaxation of an element's crystal in our DFT code (2 atoms): 7 s on 8 vCPUs (AMD EPYC).", "PBEsol relaxation of an element's crystal in our DFT code (2 atoms): 6 s on 8 vCPUs (AMD EPYC).", "RPBE relaxation of an element's crystal in our DFT code (2 atoms): 7 s on 8 vCPUs (AMD EPYC).", "searches for lower electronic states, and single points in r²SCAN, PBEsol and RPBE, in our DFT code, 2 runs (120 atoms): 33 to 42 s each on one H200."]}